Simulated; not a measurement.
{"material": "amorphous Fe₆₂B₂₁Ga₁₇", "nominal_atomic_percent": {"B": 21.0, "Fe": 62.0, "Ga": 17.0}, "how_its_cells_were_made": "The learned potential PET-OMat-S 1.0 cooled 4 melts of about 100 atoms (starting temperature 2400 to 2700 K) at 66 to 74 K/ps, with its pressure corrected to DFT's, to 45% of their starting temperature, and then to 300 K in a few ps. VASP, in r²SCAN at one k-point, with collinear spin from a ferromagnetic start, then relaxed each glass's atoms and volume at 0 K. So fast a quench leaves more disorder than a real glass has, and the composition may really crystallise or unmix.", "cell": "Number 1 of 4. One cell's values scatter about the glass's.", "atoms_in_the_cell": {"B": 21, "Fe": 62, "Ga": 17}, "structure": {"method": "A learned potential's quench, relaxed in r²SCAN by VASP.", "cubic_cell_side_angstrom": 10.33, "positions_angstrom": {"B": [[6.65, 6.6, 8.78], [10.32, 7.96, 7.58], [3.68, 5.59, 6.11], [6.92, 9.94, 2.75], [2.91, 6.28, 9.69], [3.85, 4.4, 2.82], [3.26, 0.87, 3.31], [1.9, 4.89, 9.41], [3.73, 0.67, 4.98], [6.74, 4.75, 5.99], [2.71, 5.76, 2.63], [10.01, 7.81, 0.99], [4.5, 9.76, 5.93], [8.68, 1.29, 0.18], [1.41, 8.38, 1.19], [1.97, 7.39, 2.72], [8.64, 8.53, 0.04], [1.86, 5.99, 6.08], [1.79, 8.59, 7.84], [5.76, 7.68, 7.72], [1.33, 1.43, 0.83]], "Fe": [[5.28, 1.34, 6.27], [2.58, 10.22, 6.57], [5.24, 10.08, 4.02], [6.11, 8.33, 1.54], [7.4, 10.26, 0.83], [8.96, 9.06, 6.05], [5.03, 0.84, 1.91], [9.48, 5.95, 2.06], [1.36, 6.52, 8.29], [7.34, 6.82, 6.06], [7.52, 4.15, 2.29], [5.01, 7.81, 5.77], [0.11, 1.37, 9.45], [2.81, 9.27, 4.01], [7.1, 1.7, 2.7], [1.18, 8.01, 5.88], [2.89, 2.44, 1.93], [6.6, 9.45, 6.79], [3.58, 2.07, 7.78], [4.48, 2.48, 3.96], [2.76, 4.48, 4.51], [0.97, 1.35, 2.97], [3.39, 7.22, 7.38], [10.14, 10.14, 1.08], [6.54, 8.72, 9.41], [5.26, 5.21, 4.4], [0.06, 4.15, 8.67], [7.94, 5.22, 8.07], [7.5, 6.67, 0.41], [8.46, 4.93, 4.71], [4.38, 9.34, 8.01], [9.03, 0.15, 3.22], [8.41, 8.39, 2.19], [5.34, 3.39, 1.92], [6.92, 2.43, 0.33], [9.85, 2.55, 1.19], [8.35, 7.86, 8.16], [0.28, 10.03, 7.53], [7.11, 8.57, 4.34], [5.22, 5.81, 1.74], [0.47, 8.7, 3.13], [2.35, 2.15, 5.22], [4.83, 6.99, 9.67], [8.55, 10.18, 9.05], [4.52, 3.68, 6.15], [1.26, 6.29, 0.81], [2.97, 6.96, 4.61], [3.89, 4.58, 8.63], [2.09, 4.26, 7.16], [0.35, 8.75, 9.53], [2.01, 2.88, 9.69], [0.91, 6.05, 3.93], [9.88, 6.08, 6.62], [2.62, 8.29, 9.71], [6.06, 4.75, 9.99], [2.43, 10.17, 1.56], [5.49, 5.68, 7.27], [3.32, 4.73, 0.75], [8.43, 2.63, 8.86], [3.46, 7.44, 1.38], [6.71, 3.17, 4.56], [9.68, 6.49, 9.53]], "Ga": [[4.42, 2.52, 10.17], [9.25, 7.28, 4.41], [8.61, 1.03, 7.01], [4.5, 9.53, 0.19], [0.48, 3.94, 5.21], [4.89, 7.68, 3.42], [7.32, 0.72, 4.95], [1.02, 2.06, 7.31], [8.61, 4.46, 0.14], [9.17, 2.71, 3.6], [1.05, 4.13, 2.3], [0.55, 0.11, 5.06], [6.13, 0.79, 8.74], [6.13, 3.26, 7.94], [2.34, 0.34, 9.15], [7.19, 6.39, 3.08], [8.71, 3.47, 6.57]]}}, "density": {"method": "The volume that VASP's r²SCAN gave after the learned potential's quench.", "known_error": "Against 31 measured amorphous metals it was 3% high on average, and its root-mean-square error in a change was 9%.", "g_per_cm3": 7.34}}